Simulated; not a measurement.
{"formula": "C14H14ClNO4", "space_group": "P-1", "property": "refractive index and optical absorption", "method": {"name": "r²SCAN+rVV10 by independent particles, moved to HSE06's gap, without excitons, local fields, phonons or spin–orbit coupling", "program": "dft", "known_error": "In our tests on three crystals of molecules or rare-gas atoms the refractive index was 6 to 9% too high, partly because their relaxed cells are denser than the measured ones."}, "notes": ["Local fields, which are strong in a molecule or a molecular ion, would lower the index most along its bonds, and can halve the birefringence, though they hardly changed a carbonate's.", "The onsets rest on HSE06's gap, which is too narrow in such crystals, and leave out excitons, which lower a real edge and so take back much of that error, or reverse it. In our two tests, that gap lay 0.3 and 0.4 eV above the measured edge of absorption.", "Coordinates of k are in the reciprocal axes of the conventional cell."], "caution": "The crystal's structure or ground state is in some doubt; see the notes after the results.", "structure": {"cell": {"a": 7.342, "b": 9.619, "c": 9.588, "alpha": 76.16, "beta": 73.03, "gamma": 86.48}, "sites": [["C", "2i", 0.0183, 0.3962, 0.2825], ["C", "2i", 0.0741, 0.6317, 0.1194], ["C", "2i", 0.1168, 0.4834, 0.1453], ["C", "2i", 0.1164, 0.5485, 0.6108], ["C", "2i", 0.1453, 0.3986, 0.6497], ["C", "2i", 0.1656, 0.7235, 0.9791], ["C", "2i", 0.1814, 0.9526, 0.8155], ["C", "2i", 0.2168, 0.6452, 0.4667], ["C", "2i", 0.2506, 0.4273, 0.0325], ["C", "2i", 0.2753, 0.0298, 0.3817], ["C", "2i", 0.2776, 0.8886, 0.3395], ["C", "2i", 0.2955, 0.6653, 0.8723], ["C", "2i", 0.3395, 0.5183, 0.898], ["C", "2i", 0.3933, 0.2196, 0.9559], ["H", "2i", 0.0478, 0.283, 0.3055], ["H", "2i", 0.1193, 0.0572, 0.8224], ["H", "2i", 0.1363, 0.9096, 0.7347], ["H", "2i", 0.1316, 0.059, 0.4385], ["H", "2i", 0.1924, 0.8889, 0.2628], ["H", "2i", 0.337, 0.9618, 0.7795], ["H", "2i", 0.3297, 0.115, 0.2817], ["H", "2i", 0.3338, 0.2382, 0.8612], ["H", "2i", 0.3635, 0.0253, 0.4567], ["H", "2i", 0.366, 0.733, 0.7642], ["H", "2i", 0.3897, 0.1052, 0.0069], ["H", "2i", 0.4219, 0.8558, 0.2891], ["H", "2i", 0.4437, 0.4796, 0.8101], ["H", "2i", 0.461, 0.7392, 0.0818], ["O", "2i", 0.1156, 0.863, 0.9621], ["O", "2i", 0.1967, 0.783, 0.4767], ["O", "2i", 0.2768, 0.2843, 0.07], ["O", "2i", 0.3042, 0.6094, 0.3529], ["N", "2i", 0.0559, 0.3136, 0.7753], ["Cl", "2i", 0.3153, 0.3144, 0.5274]], "relaxed_in": "r²SCAN+rVV10", "starting_structure": "a measured one from the Crystallography Open Database"}, "values": {"refractive_index_at_long_wavelengths": 1.83, "electronic_permittivity": 3.34, "refractive_index_at_589_nm": 1.93, "refractive_index_at_589_nm_by_polarisation": {"at 25° from a": 1.56, "nearly perpendicular to the ac plane": 1.95, "at 41° from c": 2.23}, "birefringence_at_long_wavelengths": 0.514, "birefringence_at_589_nm": 0.672, "abbe_number": null, "onset_of_direct_absorption_at_1_per_μm_eV": 2.73, "onset_above_band_gap_eV": 0.04, "onset_of_direct_absorption_at_10_per_μm_eV": 2.86, "direct_absorption_at_589_nm_per_μm": 0, "efficiency_of_an_ideal_solar_cell_0.5_μm_thick_by_direct_absorption_percent": 7.9}, "ground_state": {"method": "r²SCAN+rVV10", "program": "dft", "energy_above_hull_meV_per_atom": 268, "magnetic_order": "none"}, "notes_on_the_results": {"notes": ["Every transition is moved up by 0.72 eV, which makes the least direct gap 2.73 eV, as in HSE06. The band gap in HSE06 is 2.69 eV, and without phonons nothing is absorbed between the two.", "The transition across r²SCAN+rVV10's least direct gap, at the zone-boundary point k = (0.5, 0, 0), is forbidden or nearly so: its Kane energy 2|p|²/m is under 0.01 eV. The first transition at that point whose mean Kane energy is 1 eV or more lies 1.55 eV higher.", "Some polarisation reaches 1 per μm at 2.73 eV, and at 3.08 eV all of them do, a spread of 0.36 eV. The first polarisation lies at 47° from c and the last at 32° from b, 80° apart.", "Up to 10 eV, the mean ε₂, smoothed by 0.1 eV, has 9 peaks, of which the lowest in energy and the most prominent are 1.5 at 2.9 eV, 2.3 at 4.3 eV, 4.0 at 5.3 eV and 3.1 at 5.8 eV.", "The mean index rises by 0.1502 from 656 to 486 nm, for an Abbe number of 6.2, which doesn't count, since the crystal absorbs at or near those wavelengths.", "Sunlight (AM1.5G) offers 4.1 mA/cm² above the band gap of 2.69 eV, of which a film 500 nm thick on a mirror, with no reflection at its front, absorbs 3.6. With only the radiative loss of a perfect absorber with that gap, a film's efficiency would be 7.9%.", "The remaining notes are on the crystal's structure and ground state.", "Its volume ends 5% smaller than in the measured structure from which it began. The calculation leaves out thermal and zero-point expansion.", "In our tests on crystals of molecules, so narrow a gap in r²SCAN+rVV10 was typically 25 to 40% narrower than HSE06's, which may itself be too narrow."]}, "run_times": {"this_property": ["HSE06 single point with band energies (68 atoms, 18 k-points, bands at 6 k-points): 55 s on 32 vCPUs (Intel Xeon).", "r²SCAN+rVV10 single point with independent-particle optics (68 atoms, 36 k-points, 263 bands, k·p interpolation between the k-points): 43 s on 16 vCPUs (AMD EPYC).", "r²SCAN+rVV10 single point with independent-particle optics (68 atoms, 36 k-points, 1 k-point for the optics, 87 empty bands): 23 s on 16 vCPUs (AMD EPYC).", "Together these used 47 vCPU-minutes."]}}